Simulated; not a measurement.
{"formula": "CuTiF6", "space_group": "I4/mmm", "property": "relaxed structure and formation energy", "method": {"name": "r²SCAN+U (U = 3 eV on Cu and 1.4 eV on Ti)", "program": "dft", "known_error": "On oxides, oxysalts and halides of mono- and divalent Cu in our tests, each left out of the fit of its elements' energies, it missed measured formation enthalpies by 0.02 eV per atom on average. Its competing phases and elements may have used one too. Put on one zero, their energies agreed within 0.13 meV per atom in nine of ten, but about one magnetic run in fifty ended in another state."}, "notes": ["A learned potential took the relaxation's first steps, and DFT finished it. No distortion of lower symmetry was looked for, except any that an order of spins or orbitals brings, so the crystal may be unstable against one.", "The hull is built from a list of measured and predicted phases of these elements, in the same method. Most of those were relaxed by a learned potential and then loosely by DFT, which in a few left the potential's cell as it was.", "The energies of the metals with a U, and of O₂, F₂ and Cl₂, each have a shift that is fitted to measured formation enthalpies.", "In our tests on fluorides of Cr and Co, the method favoured the metal's higher valence by about 0.2 eV per metal atom, which bears on the energy above the hull.", "A label such as F1 counts that element's sites, in the structure's order.", "The formation energy is relative to Cu's fitted energy, Ti's fitted energy and F₂'s fitted energy.", "Its gap is called direct or indirect in the zone of the magnetic cell, which is twice as large as the crystal's primitive cell and folds its bands.", "In our tests on five chlorides and bromides, the gap in r²SCAN with a U was up to 1.5 eV too narrow. We have tested no fluoride, whose gap may be several eV too narrow.", "r²SCAN+U can choose the wrong magnetic order, or give one to a crystal that really has none.", "With a U, an order of the d orbitals can distort a crystal far more than it really does."], "caution": "Some of these results are doubtful; see the notes after them.", "structure": {"cell": {"a": 5.545, "c": 7.572}, "sites": [["Cu", "2a", 0, 0, 0], ["Ti", "2b", 0, 0, 0.5], ["F", "4e", 0, 0, 0.2495], ["F", "8h", 0.263, 0.263, 0]], "relaxed_in": "r²SCAN+U (U = 3 eV on Cu and 1.4 eV on Ti)", "before_relaxation": {"source": "a calculated one from the Alexandria database", "space_group": "Fm-3m", "cell": {"a": 7.806}, "sites": [["Cu", "4a", 0, 0, 0], ["Ti", "4b", 0.5, 0.5, 0.5], ["F", "24e", 0.2582, 0, 0]]}}, "values": {"formation_energy_eV_per_atom": -2.957, "energy_above_hull_meV_per_atom": 13, "band_gap_eV": 2.97, "gap_is_direct": false, "least_direct_gap_eV": 2.99, "density_g_per_cm3": 3.22, "volume_Å3_per_atom": 14.55, "magnetic_order": "antiferromagnetic", "kind_of_order_is_decided_in_this_method": true, "net_moment_μB_per_formula_unit": 0.0, "dimensions_of_bonding": 3, "is_polar": false, "nearest_neighbours_Å": {"Ti–F": 1.86, "Cu–F": 1.89}, "neighbours": {"Cu": "6 F (2 at 1.89 and 4 at 2.06 Å) [CuF₆ octahedron]", "Ti": "6 F (4 at 1.86 and 2 at 1.90 Å) [TiF₆ octahedron]", "F1": "1 Cu at 1.89 Å and 1 Ti at 1.90 Å (Cu–F–Ti 180°)", "F2": "1 Ti at 1.86 Å and 1 Cu at 2.06 Å (Ti–F–Cu 180°)"}, "shortest_distances_of_other_pairs_Å": {"Cu–Ti": 3.79}, "lowest_mixture_of_other_formulas": [{"formula": "TiF4", "space_group": "Pnma", "share_of_atoms": 0.625, "formation_energy_eV_per_atom": -3.579, "structure_is_from": "the Materials Project"}, {"formula": "CuF2", "space_group": "P2_1/c", "share_of_atoms": 0.375, "formation_energy_eV_per_atom": -1.878, "structure_is_from": "the Materials Project"}], "energy_above_that_mixture_meV_per_atom": -16}, "notes_on_the_results": {"notes": ["The crystal's relaxation began in space group Fm-3m with 8 atoms in the primitive cell, and didn't keep that symmetry.", "Through its 6 F, Cu shares corners with 6 Ti. Through its 6 F, Ti shares corners with 6 Cu.", "The crystal lies 13 meV per atom above another structure of this formula, one built by analogy in space group P-1. That structure has a formation energy of −2.970 eV per atom and 12.6 Å³ per atom, and is listed with 8 atoms in its primitive cell. On its own mesh of k-points, that structure's gap is 2.6 eV in r²SCAN+U (a full calculation may find another magnetic order, and a gap that differs by about 1 eV).", "Occupations of the d shells' natural orbitals, out of 1 for each spin, with U = 3 eV on Cu and 1.4 eV on Ti: Cu, majority 0.99 × 5 and minority 1.00, 0.99 × 3, 0.15; Ti, 0.26, 0.23, 0.16, 0.15 × 2 in both spins.", "The electrons with a U may settle in several states, and this is the lowest that a search found in this cell. The orbitals with a U have less symmetry than the starting structure, and the atoms were free to follow."]}, "run_times": {"relaxation_and_ground_state": ["The learned potential PET-MAD, first guess at the structure, which DFT may not use (8 atoms): 12 s on 4 vCPUs (AMD EPYC).", "r²SCAN+U single point (8 atoms, 5×5×5 k-mesh, spin-polarised): 8 s on 4 vCPUs (AMD EPYC).", "r²SCAN+U search for the lowest filling of the orbitals, 3 runs (spin-polarised, light settings): from 8 s (16 atoms, 15 k-points) to 19 s (8 atoms, 3×3×3 k-mesh) on 4 vCPUs (AMD EPYC), summing to 41 s.", "r²SCAN+U single point, 19 runs: from 5 s (8 atoms, 75 k-points, spin-polarised) to 18 s (8 atoms, 8×8×8 k-mesh, spin-polarised) on 4 vCPUs (AMD EPYC), summing to 3.1 min.", "r²SCAN+U single point (16 atoms, 256 k-points, spin-polarised): 22 s on 16 vCPUs (AMD EPYC).", "r²SCAN+U relaxation, 2 runs (8 atoms, spin-polarised, 7 steps): 13 s (75 k-points) and 15 s (5×5×5 k-mesh) on 4 vCPUs (AMD EPYC).", "r²SCAN+U single point with band energies, 3 runs (16 atoms, 256 k-points, spin-polarised): from 22 s (bands at 15 k-points) to 31 s (bands at 40 k-points) on 16 vCPUs (AMD EPYC), summing to 83 s.", "Together these used 46 vCPU-minutes."]}}